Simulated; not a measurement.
{"formula": "MgTi2FeIr2Al2", "space_group": "P-4m2", "property": "magnetic ordering temperature, exchange couplings and magnons", "method": {"name": "r²SCAN linear response, with a classical Monte Carlo", "program": "The DFT code and UppASD 6.0.2"}, "notes": ["The spins are turned slightly, with all the electrons free to relax, and the energy is mapped on E = −Σ J e·e over pairs of unit vectors, so a positive J favours parallel spins.", "The Curie–Weiss temperature is much rougher than an ordering temperature, and can have the wrong sign where couplings compete.", "A coupling's neighbours are the number of such pairs that an atom of its first site has, on average.", "The values leave out spin–orbit coupling.", "The remaining notes are on the crystal's structure and ground state.", "r²SCAN puts the magnetic metals Cr, Fe and Co too low in energy beside many of their compounds, so one that has been made can seem unstable, most of all where that element is among its competing phases.", "r²SCAN can give a metal moments that are too large, or that the real one lacks, and can choose the wrong order."], "caution": "Some of these results are doubtful; see the notes after them.", "values": {"neel_temperature_K": 582, "mean_field_temperature_K": 719, "curie_weiss_temperature_K": 171, "model_keeps_the_order": true, "magnon_bandwidth_meV": 338, "fastest_magnon_speed_km_per_s": 68, "mean_spins_with_what_they_induce_μB": {"Fe": 1.87}, "chief_couplings": [{"pair": "Fe–Fe", "distance_Å": 4.32, "neighbours": 4, "spins": "opposed", "J_meV": -13.5}, {"pair": "Fe–Fe", "distance_Å": 6.1, "neighbours": 4, "spins": "parallel", "J_meV": 19.4}, {"pair": "Fe–Fe", "distance_Å": 6.18, "neighbours": 2, "spins": "parallel", "J_meV": 21.6}, {"pair": "Fe–Fe", "distance_Å": 7.54, "neighbours": 8, "spins": "opposed", "J_meV": -1.5}, {"pair": "Fe–Fe", "distance_Å": 8.68, "neighbours": 8, "spins": "parallel", "J_meV": -1.2}, {"pair": "Fe–Fe", "distance_Å": 9.65, "neighbours": 8, "spins": "opposed", "J_meV": -0.36}]}, "structure": {"cell": {"a": 4.316, "c": 6.178}, "sites": [["Mg", "1a", 0, 0, 0], ["Ti", "2g", 0, 0.5, 0.2642], ["Fe", "1c", 0.5, 0.5, 0.5], ["Ir", "1b", 0.5, 0.5, 0], ["Ir", "1d", 0, 0, 0.5], ["Al", "2g", 0, 0.5, 0.7382]], "relaxed_in": "r²SCAN", "starting_structure": "a calculated one from the Open Quantum Materials Database"}, "ground_state": {"method": "r²SCAN", "program": "dft", "energy_above_hull_meV_per_atom": 51, "magnetic_order": "antiferromagnetic"}, "notes_on_the_results": {"notes": ["In this calculation it is a metal.", "All of one atom's couplings add up to: Fe +186 meV. In such a sum each counts as positive where it favours this order. The model fades them out between 12 and 24 Å, and each sum is of the faded ones, though the chief couplings are given whole. In the model, parallel spins lie 71 meV per spin above this order, with the structure held.", "In the model this order is stable against every small turn, so no spiral, canting or other order lies lower.", "The magnons are from linear spin-wave theory without anisotropy. The higher magnons would be broadened by the electrons' spin flips.", "The response is on a k-mesh of 384 points, with a smearing of 0.1 eV.", "A metal's distant couplings converge slowly. In our test on 142 metals of up to 16 atoms, by the force theorem, a k-mesh 1.5 times as fine, with the couplings faded out by 36 Å, changed the mean-field temperature by a median 1%. It changed those stiffnesses and magnon speeds that we would give as values by a median 3%, and one in ten by over 14%, and it reversed the order's stability against small turns in 9 of the metals."]}, "run_times": {"this_property": ["r²SCAN single point (16 atoms, 5×5×5 k-mesh, spin-polarised, light settings): 37 s on 4 vCPUs (Intel Xeon).", "r²SCAN single point with exchange couplings (16 atoms, 384 k-points, spin-polarised): 4.6 min on 16 vCPUs (Intel Xeon).", "UppASD, classical Heisenberg Monte Carlo temperature scan with the model's ground state and spin waves (2 spins and 486 couplings per cell, supercells of some thousands of spins): 4.0 min on 2 vCPUs (AMD EPYC).", "Together these used 84 vCPU-minutes."]}}